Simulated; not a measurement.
{"formula": "Na3Mn2ZrSe6", "space_group": "C2/m", "property": "orbital make-up of the electronic states", "method": {"name": "r²SCAN, with Löwdin's projections of the states", "program": "our DFT code", "known_error": "In our tests on 61 crystals, our DFT code and VASP agreed within 0.05 eV on a centre and 1 point on a share nine times in ten, but another choice of orbitals often changes a share by 10 to 60% of itself, and typically moves a centre by 0.1 eV, or by 0.3 for an early metal's d and 0.7 for a metal's p."}, "notes": ["Our DFT code projects the states on free atoms' orbitals, made orthogonal by Löwdin's method, and our own script averages over energy, so counts and shares are approximate.", "A shell's centre is the mean energy of the middle 80% of its filled states, over all its element's atoms, and its marks are the means around their 10% and 90% points. Its count includes its share of the bonds, so a formally empty shell has one too.", "Energies are from the Fermi level, and states are counted down to −12 eV, or −17 for Zr 4d and Se 4p. A shell may have gaps between its marks, so its centre is a mean and needn't be a level. Weight in a distant band can pull a mark far out, and the centre too.", "Densities of states are of both spins, and are converged to about 5%, except beside narrow peaks and in dips. Those at the Fermi level are averaged over about 0.1 eV, so beside a steep edge they take in its tail.", "The rest of the states lies in shells that aren't named, such as most elements' outer s, or in no orbital, as between the atoms. Most metals' empty p shells aren't projected on, so their neighbours' counts and shares take in part of that weight.", "These states are calculated without spin–orbit coupling, which would split Se 4p.", "The remaining notes are on the crystal's structure and ground state.", "Without a U, r²SCAN can turn an insulating sulfide or selenide with moments into a metal, as r²SCAN did GaV₄S₈ in our tests, though most such metals had no gap in HSE06 either.", "r²SCAN can give a metal moments that are too large, or that the real one lacks, and can choose the wrong order."], "structure": {"cell": {"a": 6.813, "b": 11.479, "c": 7.284, "beta": 108.71}, "sites": [["Na", "2a", 0, 0, 0], ["Na", "4g", 0, 0.3349, 0], ["Mn", "4h", 0, 0.1687, 0.5], ["Zr", "2d", 0, 0.5, 0.5], ["Se", "4i", 0.2303, 0, 0.7096], ["Se", "8j", 0.2332, 0.3312, 0.7193]], "relaxed_in": "r²SCAN", "starting_structure": "a calculated one from the Alexandria database"}, "values": {"filled_shells": {"Mn 3d": {"electrons_per_atom": 5.3, "centre_eV": -3.23, "lower_mark_eV": -4.2, "upper_mark_eV": -1.4}, "Zr 4d": {"electrons_per_atom": 2.6, "centre_eV": null, "lower_mark_eV": null, "upper_mark_eV": -1.7}, "Se 4p": {"electrons_per_atom": 4.9, "centre_eV": -2.67, "lower_mark_eV": -4.3, "upper_mark_eV": -1.0}}, "states_at_the_fermi_level_per_eV_per_atom": 0.25, "mean_states_per_eV_per_atom_in_ranges_from_the_fermi_level": {"−1.5 to 0 eV": 0.38, "−0.3 to 0 eV": 0.31, "0 to 0.3 eV": 0.25, "0 to 1.5 eV": 0.12}, "shares_at_the_fermi_level_percent": {"Se 4p": 71, "Mn 3d": 23, "Zr 4d": 3, "the rest": 4}, "states_at_the_fermi_level_per_eV_per_atom_of_its_element": {"Mn 3d": 0.35, "Zr 4d": 0.077, "Se 4p": 0.36}}, "ground_state": {"method": "r²SCAN", "program": "our DFT code", "energy_above_hull_meV_per_atom": 19, "magnetic_order": "ferromagnetic"}, "notes_on_the_results": {"notes": ["Part of Zr 4d lies far down, among the s bands, which pull its lower mark down to −9.5 eV, and can pull its centre too, which comes out at −3.45 eV, so neither is given as a value.", "Within 1.5 eV of the Fermi level the density of states, per eV and atom and averaged over about 0.1 eV, is highest (0.62) at the upper end of that range. Unaveraged, it is under 0.002, as in a gap or a very light band, from about +0.42 to +1.07 eV.", "The remaining notes are on the crystal's structure and ground state.", "The ground state's Fermi level lies about 0.4 eV below a gap of about 0.7 eV, with 1 hole between them for every 12 atoms."]}, "run_times": {"this_property": ["Our DFT code, r²SCAN single point with density of states (12 atoms, 245 k-points, 1,440-point k-mesh for the density of states, spin-polarised): 4.2 min on 16 vCPUs (Intel Xeon)."]}}